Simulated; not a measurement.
{"formula": "CaIrGa3", "space_group": "I4mm", "property": "Mössbauer parameters", "of": {"nucleus": "193Ir"}, "method": {"name": "r²SCAN", "program": "dft", "known_error": "These runs use's own PAW data, which differ from the ground state's."}, "notes": ["Spin–orbit coupling is left out, which can move the gradients at and beside Ir. In our tests it moved some heavy elements' by next to nothing, and Bi's in Bi₂Se₃ by over half."], "structure": {"cell": {"a": 4.247, "c": 10.659}, "sites": [["Ca", "2a", 0, 0, 0], ["Ir", "2a", 0, 0, 0.3738], ["Ga", "2a", 0, 0, 0.6002], ["Ga", "4b", 0, 0.5, 0.2539]], "relaxed_in": "r²SCAN", "starting_structure": "a calculated one from the Alexandria database"}, "values": {"sites": {"Ir": {"isomer_shift_mm_per_s": 0.69, "quadrupole_splitting_mm_per_s": -0.33, "Vzz_1e21_V_per_m2": -2.12, "asymmetry": 0, "Vzz_axis": "along c (towards a neighbouring Ga)"}}}, "ground_state": {"method": "r²SCAN", "program": "dft", "energy_above_hull_meV_per_atom": 88, "magnetic_order": "none"}, "notes_on_the_results": {"notes": ["The parameters are for atoms at rest. Velocities are for the γ ray of 73 keV. The splitting has the sign of eQVzz, for the ground level's tabulated quadrupole moment Q of +751 mb (Stone, IAEA, INDC(NDS)-0833, 2021).", "By Löwdin's projections in the DFT code, Ir's d orbitals hold 8.20 electrons, and dxy + dx²−y² − (dxz + dyz)/2 − dz² is +0.10, with z along the axis of Vzz. These counts move charge from anions to cations, so they compare only between sites with like neighbours, and to about 0.03 electron. A positive imbalance makes Vzz more positive, but uneven p orbitals, which aren't counted, often outweigh it.", "The isomer shift is against Ir metal, from the density at the nucleus by a straight line that is fitted to the measured shifts of 7 sites. So few sites make the known error itself unsure, and five of them are complex ions, which we calculated in salts of our own choice."]}, "run_times": {"this_property": ["r²SCAN single point with electric field gradients (5 atoms, 4,000 k-points): 66 s on 4 vCPUs (Intel Xeon).", "r²SCAN single point with electric field gradients on a coarser k-mesh as a check (5 atoms, 1,944 k-points): 15 s on 4 vCPUs (Intel Xeon).", "r²SCAN single point (5 atoms, 864 k-points): 15 s on 4 vCPUs (Intel Xeon).", "Together these used 6.4 vCPU-minutes."]}}